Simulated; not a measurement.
{"formula": "NbVPd4", "space_group": "Pmmm", "property": "magnetic moments under pressure", "method": {"name": "r²SCAN, from cells of slightly less and more volume with the shape and atoms relaxed, at 0 K", "program": "dft", "known_error": "In our tests of r²SCAN on three strongly magnetic metals, the net moment's fall with pressure was within 12% of the measured one in two of them, but three times too small in YFe₂, and in 29 crystals whose d ln m/d ln V was 1 or more, another meta-GGA found no magnetic order in half, and typically differed by a factor of two in the rest."}, "notes": ["The remaining notes are on the crystal's structure and ground state.", "r²SCAN can give a metal moments that are too large, or that the real one lacks, and can choose the wrong order."], "structure": {"cell": {"a": 2.792, "b": 3.881, "c": 8.33}, "sites": [["Nb", "1a", 0, 0, 0], ["V", "1h", 0.5, 0.5, 0.5], ["Pd", "2q", 0, 0, 0.3382], ["Pd", "2t", 0.5, 0.5, 0.1695]], "relaxed_in": "r²SCAN", "starting_structure": "a calculated one from the Open Quantum Materials Database"}, "values": {"log_moment_slope_with_log_volume": 2.42, "hydrostatic_bulk_modulus_GPa": 190}, "ground_state": {"method": "r²SCAN", "program": "dft", "energy_above_hull_meV_per_atom": 14, "magnetic_order": "antiferromagnetic"}, "notes_on_the_results": {"notes": ["With 2% less and more volume (steps of 0.02 in ln V), and the shape and atoms relaxed, in the same magnetic order, the pressure changes by +3.99 and −3.61 GPa, which is a bulk modulus of 190 GPa. Each 1% of volume changes a by 0.40%, b by 0.26% and c by 0.34%.", "The integral of the spin density's size, which is 0.38 μB per atom, changes by −4.98% when squeezed and by +4.70% when stretched, so d ln m/d ln V is 2.42."]}, "run_times": {"this_property": ["r²SCAN relaxation in a fixed cell, 8 runs (12 atoms, 486 k-points, spin-polarised): from 35 s (1 step) to 79 s (3 steps) on 16 vCPUs (Intel Xeon), summing to 6.5 min."]}}